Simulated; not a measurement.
{"formula": "Sc2Mn17C2", "space_group": "C2/m", "property": "orbital make-up of the electronic states", "method": {"name": "r²SCAN, with Löwdin's projections of the states", "program": "our DFT code", "known_error": "In our tests on 61 crystals, our DFT code and VASP agreed within 0.05 eV on a centre and 1 point on a share nine times in ten, but another choice of orbitals often changes a share by 10 to 60% of itself, and typically moves a centre by 0.1 eV, or by 0.3 for an early metal's d and 0.7 for a metal's p."}, "notes": ["Our DFT code projects the states on free atoms' orbitals, made orthogonal by Löwdin's method, and our own script averages over energy, so counts and shares are approximate.", "A shell's centre is the mean energy of the middle 80% of its filled states, over all its element's atoms, and its marks are the means around their 10% and 90% points. Its count includes its share of the bonds, so a formally empty shell has one too.", "Energies are from the Fermi level, and states are counted down to −12 eV, or −17 for Sc 3d and C 2p. A shell may have gaps between its marks, so its centre is a mean and needn't be a level. Weight in a distant band can pull a mark far out, and the centre too.", "Densities of states are of both spins, and are converged to about 5%, except beside narrow peaks and in dips. Those at the Fermi level are averaged over about 0.1 eV, so beside a steep edge they take in its tail.", "The rest of the states lies in shells that aren't named, such as most elements' outer s, or in no orbital, as between the atoms. Most metals' empty p shells aren't projected on, so their neighbours' counts and shares take in part of that weight.", "The d shell of Sc is wide enough to take in part of the neighbours' states, so its weight in the filled states and at the Fermi level can be too high.", "The remaining notes are on the crystal's structure and ground state.", "r²SCAN can give a metal moments that are too large, or that the real one lacks, and can choose the wrong order.", "r²SCAN's large moments on Mn made several metals' volumes over 5% too large in our tests."], "caution": "The crystal's structure or ground state is in some doubt; see the notes after the results.", "structure": {"cell": {"a": 10.144, "b": 8.686, "c": 6.757, "beta": 100.19}, "sites": [["Sc", "4i", 0.3257, 0, 0.1523], ["Mn", "2a", 0, 0, 0], ["Mn", "4f", 0.25, 0.25, 0.5], ["Mn", "4h", 0, 0.2913, 0.5], ["Mn", "4i", 0.106, 0, 0.416], ["Mn", "4i", 0.3644, 0, 0.6565], ["Mn", "8j", 0.1029, 0.2494, 0.1576], ["Mn", "8j", 0.1401, 0.1423, 0.7861], ["C", "4e", 0.25, 0.25, 0]], "relaxed_in": "r²SCAN", "starting_structure": "a calculated one from the Alexandria database"}, "values": {"filled_shells": {"Sc 3d": {"electrons_per_atom": 1.9, "centre_eV": -1.97, "lower_mark_eV": -5.5, "upper_mark_eV": -0.3}, "Mn 3d": {"electrons_per_atom": 5.7, "centre_eV": -2.96, "lower_mark_eV": -4.5, "upper_mark_eV": -0.9}, "C 2p": {"electrons_per_atom": 3.6, "centre_eV": -4.23, "lower_mark_eV": -5.9, "upper_mark_eV": -1.4}}, "states_at_the_fermi_level_per_eV_per_atom": 0.6, "mean_states_per_eV_per_atom_in_ranges_from_the_fermi_level": {"−1.5 to 0 eV": 0.72, "−0.3 to 0 eV": 0.65, "0 to 0.3 eV": 0.56, "0 to 1.5 eV": 0.99}, "shares_at_the_fermi_level_percent": {"Mn 3d": 70, "Sc 3d": 11, "C 2p": 2, "the rest": 18}, "states_at_the_fermi_level_per_eV_per_atom_of_its_element": {"Sc 3d": 0.67, "Mn 3d": 0.52, "C 2p": 0.12}}, "ground_state": {"method": "r²SCAN", "program": "our DFT code", "energy_above_hull_meV_per_atom": 77, "magnetic_order": "ferrimagnetic"}, "notes_on_the_results": {"notes": ["Within 1.5 eV of the Fermi level the density of states, per eV and atom and averaged over about 0.1 eV, is highest (1.28) at +1.00 eV. Within 1.5 eV of the Fermi level it is lowest (0.49) at +0.10 eV.", "The remaining notes are on the crystal's structure and ground state.", "A non-collinear magnetic order, of which none was calculated, is likely to be lower.", "In its magnetic order, a distortion shifts atoms by up to 0.08 Å, which is averaged out in the structure that is given."]}, "run_times": {"this_property": ["Our DFT code, r²SCAN single point with density of states (21 atoms, 6×6×6 k-mesh, 10×10×10 k-mesh for the density of states, spin-polarised): 13 min on 16 vCPUs (Intel Xeon)."]}}